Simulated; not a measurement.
{"formula": "PtIrO4", "space_group": "Cmmm", "property": "band gap", "method": {"name": "HSE06, without phonons or spin–orbit coupling", "program": "dft", "known_error": "In our one test on a magnet of a 4d or 5d metal HSE06's gap was about 2 eV wider than the measured one, and in 44 magnetic insulators of 3d metals it missed by 0.7 eV on average."}, "notes": ["Whether the gap is direct is judged in the zone of the magnetic cell, which is twice as large as the crystal's primitive cell and folds its bands.", "HSE06 with spin–orbit coupling isn't set up here for magnets.", "Spin–orbit coupling, which is left out, may change this gap.", "An atomic sphere holds only a third to three quarters of a 4d or 5d ion's spin.", "The remaining notes are on the crystal's structure and ground state.", "Without a U, r²SCAN can turn an insulating oxide or halide with moments into a metal.", "The magnetic orders were compared without spin–orbit coupling, which is strong on Ir, and can change which is lowest.", "r²SCAN can give a metal moments that are too large, or that the real one lacks, and can choose the wrong order."], "caution": "Some of these results are doubtful; see the notes after them.", "structure": {"cell": {"a": 6.379, "b": 6.394, "c": 3.179}, "sites": [["Pt", "2a", 0, 0, 0], ["Ir", "2c", 0.5, 0, 0.5], ["O", "4h", 0.1942, 0, 0.5], ["O", "4i", 0, 0.3106, 0]], "relaxed_in": "r²SCAN", "starting_structure": "a calculated one, made by putting other elements into a structure from the Materials Project or the Crystallography Open Database and relaxing it with the learned potential PET-OMat"}, "values": {"band_gap_eV": 0.08, "gap_type": "direct", "least_direct_gap_eV": 0.08, "band_gap_with_spin_orbit_eV": null, "sizes_of_the_largest_moments_within_atomic_spheres_μB": {"Ir": 0.46, "O": 0.11}}, "ground_state": {"method": "r²SCAN", "program": "dft", "energy_above_hull_meV_per_atom": 29, "band_gap_eV": 0.0, "band_gap_with_spin_orbit_eV": 0.0, "magnetic_order": "antiferromagnetic", "kind_of_order_is_decided_in_this_method": false}, "notes_on_the_results": {"notes": ["HSE06 can hold up moments and open a false gap in a compound of a 4d or 5d metal that is really a metal, as many ruthenates and molybdates are.", "The remaining notes are on the crystal's structure and ground state.", "The magnetic order is undecided, since the lowest states are too close to rank with confidence.", "Spin–orbit coupling takes the ground state's density of states at the Fermi level from 0.32 to 0.40 per eV per atom."]}, "run_times": {"this_property": ["HSE06 single point with band energies, 3 runs (12 atoms, 108 k-points, spin-polarised): from 26 s to 32 s (both of those: bands at 4 k-points) on 16 vCPUs (AMD EPYC), summing to 89 s.", "PBEsol+U single point, 6 runs (12 atoms, 45 k-points, spin-polarised): 4 to 10 s each on 4 vCPUs, summing to 46 s.", "PBEsol+U search for the lowest filling of the orbitals (12 atoms, 45 k-points, spin-polarised, light settings): 22 s on 4 vCPUs (Intel Xeon 6975P-C).", "HSE06 single point with band energies (12 atoms, 108 k-points, bands at 16 k-points, spin-polarised): 3.2 min on 16 vCPUs (AMD EPYC).", "Together these used 80 vCPU-minutes."]}}